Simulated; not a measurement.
{"formula": "HfTiO4", "space_group": "I4_1/a", "property": "point defect", "of": {"defect": "F on O's site"}, "method": {"name": "HSE06 supercell at one k-point, with the atoms held where r²SCAN left them after a search in PBEsol, and corrected for its size", "program": "VASP 6.6.1, with our DFT code for the band gap and the permittivities, and pydefect 0.10.1 for the correction"}, "notes": ["Charges from +1 to −1 were calculated, in a supercell of 96 atoms whose images lie 9.9 Å apart. There, at one mean-value k-point, away from Γ, VASP relaxed ten defect structures with PBEsol, and then, with r²SCAN, the best at each charge that the defect held. A relaxation stops, often at its first step in the second functional, once it is predicted to gain under 4 meV more in the first or 8 meV in the second, and that gain is counted. One that runs out of steps may have up to 50 meV left. The size correction (after Kumagai and Oba) uses a static permittivity of 16 to 34 by axis.", "Only the nearest neighbours are listed, so longer bonds may be left out.", "In such a compound of Ti, HSE06's gap may be too wide as well as too narrow, and the levels' depths err with it.", "The remaining notes are on the crystal's structure and ground state.", "In a wide-gap oxide of Ti, V, Nb, Ta, Mo or W, the gap in r²SCAN is typically 0 to 15% below the measured edge of absorption, by our tests."], "caution": "Some of these results are doubtful; see the notes after them.", "values": {"host_band_gap_eV": 4.97, "stable_charges": [1, 0], "further_charges_may_be_stable": true, "transition_levels": [{"charges": "+1/0", "above_valence_band_eV": 3.71, "below_conduction_band_eV": 1.26}]}, "structure": {"origin_choice": 2, "cell": {"a": 4.944, "c": 10.421}, "sites": [["Hf", "4a", 0, 0.25, 0.125], ["Ti", "4b", 0, 0.25, 0.625], ["O", "16f", 0.1862, 0.0172, 0.2885]], "relaxed_in": "r²SCAN", "starting_structure": "a calculated one from the Alexandria database"}, "ground_state": {"method": "r²SCAN", "program": "our DFT code", "energy_above_hull_meV_per_atom": 19, "magnetic_order": "none"}, "notes_on_the_results": {"notes": ["VASP then ran HSE06 on two of the defect's structures and on the perfect cell, with the atoms held. Those are the states that were stable in r²SCAN or might become so, and the hybrid hasn't tested any other charge. The valence-band top is the perfect cell's highest level, moved by r²SCAN's step from its k-point to the true top, and the gap of 5.0 eV is HSE06's by our DFT code. These values leave out spin–orbit coupling, which hardly changes the ground state's gap.", "As the Fermi level rises through the gap, the defect's charge goes from +1 to 0. (+1/0) lies 3.71 eV above the valence-band top and 1.26 eV below the conduction-band bottom. No negative state was found to be stable in the gap (but no starting structure put a second electron into the first one's distortion).", "Counting from the valence-band top, the study from r²SCAN's energies, in the same gap, has (+1/0) at 3.79 eV. That study's energy at a charge of 0 isn't plain r²SCAN's, whose self-interaction tends to spread a carrier. The trapped electron's energy is taken from its orbital, as calculated in the same structure without that carrier.", "At a charge of +1, it has 1 Ti at 2.04 Å and 2 Hf at 2.19 to 2.47 Å, where O had 1 Ti at 1.85 Å and 2 Hf at 2.13 to 2.25 Å. At a charge of 0, with one unpaired electron and 93% of the atoms' spin on one Ti, it has 1 Ti at 2.06 Å, 2 Hf at 2.17 to 2.36 Å and 1 O at 2.47 Å, where O had 1 Ti at 1.85 Å, 2 Hf at 2.13 to 2.25 Å and 1 O at 2.52 Å.", "With self-interaction taken out, the study in r²SCAN traps an electron 1.18 eV from the conduction-band bottom, at a charge of 0. Methods can differ by half an eV or more on such a carrier, even on one structure.", "At a charge of −1 the extra electrons spread widely from each of the search's usual starting structures that settled in PBEsol, whose conduction band lies too low. So four distorted starting structures were relaxed again at a k-point where that band lies 0.14 eV higher. None gave a settled structure with those electrons localised in the gap. A DX centre isn't ruled out."], "on_the_method": {"known_error": "Twenty donors' levels were 0.13 eV from measured ones on average, but the eight deeper than 0.1 eV were 0.3 off and the worst 1.2."}}, "run_times": {"this_property": ["Our DFT code, r²SCAN single point (12 atoms, 75 k-points): 7 s on 4 vCPUs (Intel Xeon).", "Our DFT code, HSE06 single point with band energies (12 atoms, 4×4×4 k-mesh, bands at 3 k-points): 39 s on 16 vCPUs (AMD EPYC).", "Our DFT code, r²SCAN single point with band energies (12 atoms, 147 k-points, bands at 4 k-points): 9 s on 4 vCPUs (AMD EPYC).", "Our DFT code, r²SCAN DFPT Γ-point phonons, permittivity and Born charges with their ground state (12 atoms, 75 k-points, further k-points of its own for the field's response): 19 s on 16 vCPUs (AMD EPYC).", "pydefect, finite-size charge corrections, 13 runs: 3 to 4 s each on 4 vCPUs, summing to 46 s.", "Its runs, timed or not, include those on the perfect crystal, and the semilocal search for the defect's structures."]}}